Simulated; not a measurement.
{"formula": "RbBaCrCl6", "space_group": "P-31c", "property": "electric field gradients and quadrupole couplings", "method": {"name": "r²SCAN+U+rVV10 (U = 1 eV on Cr)", "program": "dft", "known_error": "In our tests on 74 crystals, none a known magnet or with a U, 83 quadrupole couplings lay typically 10% from the measured ones, but small ones can be far off, and in four salts with nearly degenerate d orbitals Fe's Mössbauer splittings were mostly 1.6 to 3 times too large."}, "notes": ["The gradients are for atoms at rest. Vzz is the tensor's principal value of largest size. A coupling is the size of eQVzz/h, for the isotope's tabulated quadrupole moment Q (Stone, IAEA, INDC(NDS)-0833, 2021).", "The gradients are those of the magnetic state, whose order, uneven filling of the orbitals or slight distortion can give a site a gradient or an asymmetry that the structure's symmetry forbids. Where it makes a site's atoms differ, the largest is given. An NQR line leaves out the hyperfine field of that order, which would split it.", "The remaining notes are on the crystal's structure and ground state.", "In our tests on five chlorides and bromides, the gap in r²SCAN with a U was up to 1.5 eV too narrow.", "r²SCAN+U+rVV10 can choose the wrong magnetic order, or give one to a crystal that really has none."], "caution": "The crystal's structure or ground state is in some doubt; see the notes after the results.", "values": {"sites": {"Rb": {"Vzz_1e21_V_per_m2": 1.82, "asymmetry": 0.0, "isotope": "87Rb", "quadrupole_coupling_size_MHz": 5.87, "highest_NQR_line_MHz": 2.93}, "Ba": {"Vzz_1e21_V_per_m2": 9.76, "asymmetry": 0.0, "isotope": "137Ba", "quadrupole_coupling_size_MHz": 55.7, "highest_NQR_line_MHz": 27.8}, "Cr": {"Vzz_1e21_V_per_m2": -0.116, "asymmetry": 0.0, "isotope": "53Cr", "quadrupole_coupling_size_MHz": 0.42, "highest_NQR_line_MHz": 0.21}, "Cl": {"Vzz_1e21_V_per_m2": 11.3, "asymmetry": 0.26, "Vzz_axis": "towards a neighbouring Cr", "isotope": "35Cl", "quadrupole_coupling_size_MHz": 22.4, "highest_NQR_line_MHz": 11.3}}}, "structure": {"cell": {"a": 7.388, "c": 11.76}, "sites": [["Rb", "2b", 0, 0, 0], ["Ba", "2c", "1/3", "2/3", 0.25], ["Cr", "2d", "2/3", "1/3", 0.25], ["Cl", "12i", 0.0705, 0.4083, 0.633]], "relaxed_in": "r²SCAN+U+rVV10 (U = 1 eV on Cr)", "starting_structure": "a calculated one from the Alexandria database"}, "ground_state": {"method": "r²SCAN+U+rVV10", "program": "dft", "energy_above_hull_meV_per_atom": 99, "magnetic_order": "ferromagnetic", "kind_of_order_is_decided_in_this_method": false}, "notes_on_the_results": {"notes": ["By Löwdin's projections, Cl's p orbital along the axis of Vzz holds 1.72 electrons, and the two across it 1.90 each on average. These counts move charge from anions to cations, so they compare only between sites with like neighbours, and to about 0.03 electron. In our tests an imbalance of under 0.2 electron followed the gradient poorly.", "The remaining notes are on the crystal's structure and ground state.", "The magnetic order is undecided, since the lowest states are too close to rank with confidence. The spins lie 7.3 Å or more apart and hardly couple, so they would be paramagnetic at all but the lowest temperatures.", "The gap depends on the order: in r²SCAN+U+rVV10 and on the same k-points, another state, with opposed spins and no net moment, has a gap that is 0.05 eV wider."]}, "run_times": {"this_property": ["r²SCAN+U+rVV10 single point with electric field gradients (18 atoms, 96 k-points, spin-polarised): 27 s on 16 vCPUs (Intel Xeon).", "r²SCAN+U+rVV10 single point (18 atoms, 96 k-points, spin-polarised): 41 s on 16 vCPUs (Intel Xeon).", "Together these used 18 vCPU-minutes."]}}